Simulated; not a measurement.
{"formula": "Sr3UN4", "space_group": "P2/c", "property": "refractive index and optical absorption", "method": {"name": "r²SCAN by independent particles, moved to HSE06's gap, without excitons, local fields, phonons or spin–orbit coupling", "program": "dft", "known_error": "In our tests on 54 crystals with direct gaps over 1.2 eV, it missed the refractive index measured below the gap by 3% on average, while Abbe numbers were about a quarter too high, and absorption near the edge was often only half the measured."}, "notes": ["With an empty 5f shell, the real absorption can begin far under HSE06's gap. UO₃'s begins about 1 eV under it (Wei et al., Chem. Sci. 16, 6744, 2025), and uranyl salts absorb from 2.5 eV (Skrodzki et al., Sci. Rep. 8, 11629, 2018), though our HSE06 gives UO₂F₂ a gap of 5.0 eV. If p, d or f levels of uranium form a band edge, spin–orbit coupling mixes them, which can brighten a weak or forbidden transition, though not one that parity forbids. r²SCAN misplaces the f levels of uranium, so the transitions from or to them are unreliable.", "The onsets share the error of HSE06's gap. In our three tests on gaps that end in an empty f level, HSE06 without spin–orbit coupling lay 0 to 1.1 eV above the measured optical gap.", "Coordinates of k are in the reciprocal axes of the conventional cell.", "The remaining notes are on the crystal's structure and ground state.", "In our tests against measurement, r²SCAN bound U₂N₃ too strongly, by 0.12 to 0.15 eV per atom, though it had UN's formation energy right.", "The gap in r²SCAN is typically 20 to 30% too narrow, by our tests.", "With spin–orbit coupling a gap in r²SCAN is usually too narrow, so it needn't be nearer the real one than the gap without."], "caution": "Some of these results are doubtful; see the notes after them.", "structure": {"cell": {"a": 6.409, "b": 7.285, "c": 6.302, "beta": 110.48}, "sites": [["Sr", "2e", 0, 0.1211, 0.25], ["Sr", "2e", 0, 0.6276, 0.25], ["Sr", "2f", 0.5, 0.3771, 0.25], ["U", "2f", 0.5, 0.8782, 0.25], ["N", "4g", 0.277, 0.3302, 0.5495], ["N", "4g", 0.3073, 0.0939, 0.0037]], "relaxed_in": "r²SCAN", "starting_structure": "a calculated one from the Alexandria database"}, "values": {"refractive_index_at_long_wavelengths": 2.46, "electronic_permittivity": 6.06, "refractive_index_at_589_nm": 2.64, "refractive_index_at_589_nm_by_polarisation": {"at 10° from a": 2.57, "along b": 2.65, "nearly perpendicular to the ab plane": 2.71}, "birefringence_at_long_wavelengths": 0.124, "birefringence_at_589_nm": 0.146, "abbe_number": null, "onset_of_direct_absorption_at_1_per_μm_eV": 2.77, "onset_above_band_gap_eV": 0.19, "onset_of_direct_absorption_at_10_per_μm_eV": 3.17, "direct_absorption_at_589_nm_per_μm": 0, "efficiency_of_an_ideal_solar_cell_0.5_μm_thick_by_direct_absorption_percent": 7.0}, "ground_state": {"method": "r²SCAN", "program": "dft", "energy_above_hull_meV_per_atom": 0, "magnetic_order": "none"}, "notes_on_the_results": {"notes": ["Every transition is moved up by 1.10 eV, which makes the least direct gap 2.67 eV, as in HSE06. The band gap in HSE06 is 2.58 eV, and without phonons nothing is absorbed between the two.", "The transition across r²SCAN's least direct gap, at a point near k = (0.5, 0.42, 0), is forbidden or nearly so: its Kane energy 2|p|²/m is under 0.01 eV. The first transition at that point whose mean Kane energy is 1 eV or more lies 3.03 eV higher.", "The polarisations' onsets lie close together: their spread, from where one reaches 1 per μm to where all do, is 0.07 eV.", "Up to 10 eV, the mean ε₂, smoothed by 0.1 eV, has peaks of 6.6 at 3.8 eV and 6.7 at 5.6 eV.", "The mean index rises by 0.1925 from 656 to 486 nm, for an Abbe number of 8.5, which doesn't count, since the crystal absorbs at or near those wavelengths.", "Sunlight (AM1.5G) offers 5.3 mA/cm² above the band gap of 2.58 eV, of which a film 500 nm thick on a mirror, with no reflection at its front, absorbs 3.4 by direct transitions. With only the radiative loss of a perfect absorber with that gap, a film's efficiency would be 7.0%.", "Spin–orbit coupling, which is left out, narrows the least direct gap by 0.25 eV, and may move the onsets by as much."]}, "run_times": {"this_property": ["HSE06 single point with band energies (16 atoms, 60 k-points, bands at 8 k-points): 6.4 min on 16 vCPUs (Intel Xeon).", "r²SCAN single point with independent-particle optics (16 atoms, 60 k-points, 30-point k-mesh for the optics, 174 bands, k·p interpolation between the k-points): 2.3 min on 4 vCPUs (Intel Xeon).", "r²SCAN single point with independent-particle optics (16 atoms, 60 k-points, 1 k-point for the optics, 79 empty bands): 44 s on 4 vCPUs (Intel Xeon).", "Together these used 1.9 vCPU-hours."]}}